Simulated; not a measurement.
{"formula": "Rh2Pt6Cu", "space_group": "C2/m", "property": "magnetocrystalline anisotropy and orbital moments", "method": {"name": "r²SCAN with spin–orbit coupling, in the projected form, by second variation, summed by tetrahedra, without the spins' canting", "program": "dft", "known_error": "On 20 ferromagnetic metals in our tests, given their measured structures and orders, it had the measured easy direction for 16 and the anisotropy constant within a factor of two for 10, but another order can reverse its sign. r²SCAN has no unique form for spins that can tilt. On 60 random magnets with small cells, in the DFT code but with smearing, older PAW data and coarser k-meshes, the spin–orbit part in its multicollinear form, which we trust less, differed from the projected form's by a median of 21%, and had the other sign for 6."}, "notes": ["The anisotropy field is 2K/M, the magnetic hardness is √(K/μ₀M²), and the bound on the energy product is for a coercivity as large as that field.", "With so heavy an element, second variation can be a third off a self-consistent result.", "The anisotropy is for 0 K, and includes the dipolar energy. We haven't tested the orbital moments against measurements.", "An element's sites are numbered as they come in the structure.", "The remaining notes are on the crystal's structure and ground state.", "The magnetic orders were compared without spin–orbit coupling, which is strong on Rh, and can change which is lowest.", "r²SCAN can give a metal moments that are too large, or that the real one lacks, and can choose the wrong order."], "values": {"anisotropy_constant_MJ_per_m3": 2.82, "anisotropy_energy_meV_per_magnetic_atom": 1.2, "easy_axis": "[0.04 0 1]", "hard_axis": "b", "direction_is_clear_of_the_k_point_error": true, "anisotropy_field_T": 25, "magnetic_hardness_parameter": 6.58, "bound_on_the_energy_product_kJ_per_m3": 16, "spin_magnetisation_T": 0.29, "orbital_moments_μB": {"spins along [0.04 0 1]": {"Rh": 0.036, "Pt1": 0.028, "Pt2": 0.07, "Pt3": 0.067, "Cu": 0.0}, "spins along [1 0 0.29]": {"Rh": 0.029, "Pt1": 0.057, "Pt2": 0.048, "Pt3": 0.063, "Cu": -0.002}}}, "structure": {"cell": {"a": 8.688, "b": 3.869, "c": 8.262, "beta": 108.49}, "sites": [["Rh", "4i", 0.3351, 0, 0.7805], ["Pt", "4i", 0.0021, 0, 0.6764], ["Pt", "4i", 0.332, 0, 0.1053], ["Pt", "4i", 0.3332, 0, 0.4444], ["Cu", "2a", 0, 0, 0]], "relaxed_in": "r²SCAN", "starting_structure": "a calculated one from the Alexandria database"}, "ground_state": {"method": "r²SCAN", "program": "dft", "energy_above_hull_meV_per_atom": 31, "magnetic_order": "ferromagnetic"}, "notes_on_the_results": {"notes": ["Spin–orbit coupling is added to the collinear state by second variation. In r²SCAN the spin moments within atomic spheres are Rh 0.87, Pt1 0.27, Pt2 0.26, Pt3 0.24, Cu 0.08 μB.", "The easiest direction is [0.04 0 1]. Spins along [1 0 0.29] cost 1.16 meV per magnetic atom more, and along b, the hardest, 2.49. The barrier between the first two is K = 2.82 MJ/m³, to within about 0.24 from the k-points and how they are summed.", "In meV per magnetic atom, the energy along [1 0 0.29] less that along [0.04 0 1] is made of +1.15 from spin–orbit coupling in second variation with smearing, +0.01 from removing the smearing and +0.00 from the dipolar fields between the atoms (without a sample's shape). Half the change in each element's spin–orbit energy is Rh +0.29, Pt +0.20, Cu +0.02. That splits what two elements cause together equally between them, and would add up to the first part if second order were exact. Here the shares add up to +0.51, which is far from it, so they are at best a rough guide to which element causes the anisotropy.", "Orbital moments are means over a site's atoms, projected on orthogonalised (Löwdin) atomic orbitals, in second variation, and positive where parallel to the atom's spin.", "The dipolar part is summed over the spin density of the run without spin–orbit coupling. It leaves out each atom's field on itself, taking an atom to be all the points that lie nearest to it.", "In its projected form, r²SCAN sees the spin density only along the direction that is being tested, so a tilt of the spins away from that direction has no exchange field. Symmetry lets the spins cant when they lie along some of these directions. The projected form leaves out the energy of that canting, which can exceed the whole anisotropy, and reverse its sign.", "The finest k-mesh has 8,100 points. The directions' energies are summed on it by tetrahedra, which have no smearing but converge more slowly with the k-mesh. The density, the spin and orbital moments and the elements' shares have a Gaussian smearing of 0.1 eV. The PAW data and the cutoff, of 627 eV, are the defaults of the DFT code."]}, "run_times": {"this_property": ["r²SCAN single point (9 atoms, 300 k-points, spin-polarised): 70 s on 8 vCPUs (Intel Xeon).", "NumPy and SciPy, dipolar sum over the spin density: 11 s on 8 vCPUs (Intel Xeon).", "r²SCAN single point with force-theorem magnetic anisotropy, continued from the converged state, 2 runs (9 atoms, 300 k-points, spin-polarised): 13 min (2,400-point k-mesh for the non-self-consistent bands) and 28 min (8,100-point k-mesh for the non-self-consistent bands) on 8 vCPUs (Intel Xeon).", "Together these used 5.7 vCPU-hours."]}}